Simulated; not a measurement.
{"film": "amorphous HfSiO₄", "gas": "HCl", "bond": "Si–O", "reaction": "Si–O + HCl → Si–Cl + H–O", "method": "Plane-wave PAW DFT in VASP 6.6.1, at Γ, in fixed periodic cells with one molecule and no spin. The learned potential PET-MAD, with D3(BJ), proposed paths from each bond's roomiest sides, chose the bonds that DFT repeats, and chose the optimiser's steps. r²SCAN+rVV10 converged every minimum and saddle on its own forces at 400 eV, and relaxed down both sides of each saddle. Vibrations, and the energies that an outcome or a doubt quotes, are also at those settings. The other energies are single points at those structures, at 600 eV and with harder PAW datasets for most non-metals, in r²SCAN+rVV10, r²SCAN, rev-vdW-DF2 and PBE0-D3(BJ), of which the last three may prefer other structures. The top and the products were also tried as a triplet and with opposed spins, in r²SCAN+rVV10.", "cells": "The film is modelled by 6 periodic cells, with no surface, which were chosen from 8 for a low energy, a wide gap and few dangling bonds. First the learned potential PET-MAD-S 1.6 quenched them from the melt at a median of about 70 K/ps, with springs to keep hot anions from pairing. r²SCAN, in an earlier build of our DFT code, then aged each by keeping whichever of over 100 local disturbances lowered it, and r²SCAN+rVV10 relaxed it to zero stress. This record uses 3 of them, with their atoms relaxed again in VASP.", "atoms_in_a_cell": {"Hf": 18, "O": 72, "Si": 18}, "check_against_measurements": "These reactions missed our check against the literature, which is thin, and covers only H₂O and H₂ at Si–O, Ge–O, Si–Si and Si–N. With zero-point energies, r²SCAN+rVV10's lowest energies of reaction were 0.5 to 1.6 eV under four measured enthalpies, in silica, a sodium silicate and amorphous silicon, with one sign right. That mean error of 1.1 eV, or 530% of their size, misses both our first mark of 35% and the looser 0.3 eV that replaced it. Looking afterwards, we found each measured value between our lowest and typical ones, so these quickly made cells' most strained bonds are probably weaker than those that such measurements see. Only two of three measured orders were right, as H₂ came out harder to free from silicon than from its nitride. Two barriers met their mark of 25% on average, which says little: H₂'s release from silicon was 36% too high, and SiO₂'s typical barrier for H₂O matched a value that a model only extrapolates from the growth of cracks.", "known_errors": "In 14 such reactions of small molecules, all four functionals put the top too low against CCSD(T), by 0.16 to 0.23 eV on average (12 to 18%). So their agreement doesn't bound the error, and a rate may be 10³ to 10⁴ times too high at 25 °C, though tunnelling would raise the true one. Their energies of reaction were 0.03 to 0.05 eV off (4 to 8%). At 26 bonds in films, none of them a sulphide or selenide, our second DFT code agreed in r²SCAN+rVV10 to about 0.01 eV (1 to 2%). So did a 2×2×2 mesh, but for In₂O₃ and silicon's Si–Si, where it was 0.05 to 0.08 eV higher (3 to 13%). The search can miss the molecule's lowest pose near a bond, which leaves a barrier too low. The rest is by the learned potential. In a cell twice as wide, tops moved by 0.05 eV on average (3%) and products by 0.08 eV (13%), mostly down. The choice of random bonds leaves a typical value unsure by about 0.2 eV (11% of a top, and 27% of an energy of reaction), and a lowest value depends on these cells' few most strained bonds. The search is less sure in a film with a metal. In three of six such cases, twice the effort found a top or products 0.3 to 0.4 eV lower (about half the lowest values' mean size). It moved medians by up to 0.4 eV (45% of their mean size) for H₂O, and by up to 1.9 eV (160%) for HBr in Al₂O₃, so a large molecule's typical values in a dense film mean little.", "definitions": "The molecule H–Y splits across one of the film's bonds M–X, to give M–Y and X–H. Here M is Si, X is O, and Y is the molecule's Cl. In a silicate X may have no second Si, so that the reaction there cuts no bridge between two Si. Energies over the free gas include the strain of making room in a cell of fixed volume, which a surface would spare, and which can outweigh the bonds' own energies in a dense film or for a large molecule. The molecule reacts alone, inside the film. A second molecule, a surface, a charge or a radical can lower the barrier greatly. Other reactions, as where H goes to an atom that isn't bonded to M, weren't searched, and may be easier or end lower. These products too may lie lower once they have moved further apart. The top is the path's highest saddle, and the barrier counts from the lowest minimum found before it, which is usually the intact molecule near the bond or bound to M. Its way through the film to that minimum isn't included, and may be the slower step. The potential also proposed other forms of the molecule and of the products near the path's two ends, and the ways between those and the path weren't followed. The energy of reaction is that of the products' lowest form found. Where the film relaxed lower once the gas was taken away, energies count from that. Rates are for one bond, by harmonic transition-state theory, with no tunnelling or back reaction. Only the molecule, M, X and X's own H vibrate, none more softly than 60 cm⁻¹. A prefactor goes with the barrier as given, and so holds the zero-point term. The rate at 1 bar is the rate once there times the chance that a molecule is there, in equilibrium with an ideal gas, and free energies have each gas at 1 bar. The film needn't last at these temperatures.", "search": "The cells have 217 such bonds. The potential searched 24 at random, and 24 more whose tops or products were their cell's lowest in a quicker look at the rest. At the random ones it found products that didn't last at 13, a saddle at 7, no path at 2 and the molecule splitting at another bond first at 2. Those counts aren't DFT's.", "summary_eV": {"the lowest top over the free gas": {"note": "None is given, as at a bond that DFT didn't try or didn't finish the potential puts the path 0.9 eV or more under DFT's lowest. Of the 6 bonds studied, the molecule splits at another bond first at 4."}, "the barrier at the bond with the lowest top": {"note": "None is given, as at a bond that DFT didn't try or didn't finish the potential puts the path 0.9 eV or more under DFT's lowest. Of the 6 bonds studied, the molecule splits at another bond first at 4."}, "the lowest energy of reaction": {"r²SCAN+rVV10": -0.64, "r²SCAN": -0.3, "rev-vdW-DF2": -0.48, "PBE0-D3(BJ)": -0.69, "note": "M and X stay bonded."}, "a typical top over the free gas": {"r²SCAN+rVV10": 2.2, "r²SCAN": 2.58, "rev-vdW-DF2": 2.27, "PBE0-D3(BJ)": 2.21, "note": "It's over 2 bonds. The potential found a path of this reaction's own at only 7 of 24 random bonds. Of the 3 typical bonds studied, the molecule splits at another bond first at 1. M and X stay bonded at 1 of them."}, "a typical barrier": {"r²SCAN+rVV10": 1.3, "r²SCAN": 1.31, "rev-vdW-DF2": 1.21, "PBE0-D3(BJ)": 1.3, "note": "It's over 2 bonds. The potential found a path of this reaction's own at only 7 of 24 random bonds. Of the 3 typical bonds studied, the molecule splits at another bond first at 1. M and X stay bonded at 1 of them."}, "a typical energy of reaction": {"r²SCAN+rVV10": 1.12, "r²SCAN": 1.49, "rev-vdW-DF2": 1.21, "PBE0-D3(BJ)": 1.14, "note": "It's over 3 bonds. The potential found a path of this reaction's own at only 7 of 24 random bonds. M and X stay bonded at 1 of them."}}, "methods_agree_on": {"the sign of the lowest energy of reaction": true, "the sign of a typical energy of reaction": true, "the order of the bonds' tops": true, "the order of their energies of reaction": true}, "bonds": [{"cell": 1, "atoms_M_and_X": [96, 21], "chosen_for": "a low top", "no_result": "r²SCAN+rVV10 gave no result here. The products fell back."}, {"cell": 1, "atoms_M_and_X": [100, 30], "chosen_for": "being typical", "outcome": "The path has one saddle. The molecule rests on another atom than M, and the barrier includes its move from there, where it may split more easily. With the rest of the film held, the reacting atoms have no unstable vibration at the top, so their softest stands in for it, and any rate is rougher. M and X stay bonded in the products.", "over_the_free_gas_and_the_bare_film_eV": {"before the top": {"r²SCAN+rVV10": 0.82, "r²SCAN": 1.19, "rev-vdW-DF2": 0.96, "PBE0-D3(BJ)": 0.86}, "top": {"r²SCAN+rVV10": 1.72, "r²SCAN": 2.11, "rev-vdW-DF2": 1.83, "PBE0-D3(BJ)": 1.76}, "products": {"r²SCAN+rVV10": 1.41, "r²SCAN": 1.8, "rev-vdW-DF2": 1.48, "PBE0-D3(BJ)": 1.44}}, "barrier_eV": {"r²SCAN+rVV10": 0.9, "r²SCAN": 0.92, "rev-vdW-DF2": 0.87, "PBE0-D3(BJ)": 0.9}, "r²SCAN+rVV10": {"zero-point_energies_to_add_eV": {"before the top": 0.08, "top": 0.11, "products": 0.14}, "bare_film": {"M's_neighbours_Å": "O 1.60, O 1.62, O 1.62, O 1.63", "X's_neighbours_Å": "Si 1.62, Si 1.62", "angles_at_X_from_M_degrees": [138], "distances_Å": {"M–X": 1.62}, "Bader_charges": {"M": 3.26, "X": -1.63}, "gap_at_Γ_eV": {"r²SCAN+rVV10": 4.64, "PBE0-D3(BJ)": 6.57}}, "before the top": {"distances_Å": {"M–X": 1.66, "M–Y": 3.43, "Y–H": 1.34, "X–H": 1.53}, "Bader_charges": {"M": 3.26, "X": -1.59, "Y": -0.45, "H": 0.43}, "Y's_neighbours_Å": "H 1.34, Hf 2.91", "other_bonds_changed": {"made": {"Hf–Cl(Y)": 1}}, "gap_at_Γ_eV": {"r²SCAN+rVV10": 4.61, "PBE0-D3(BJ)": 6.47}}, "top": {"distances_Å": {"M–X": 1.81, "M–Y": 2.5, "Y–H": 1.92, "X–H": 1.01}, "Bader_charges": {"M": 3.21, "X": -1.55, "Y": -0.73, "H": 0.67}, "other_bonds_changed": {"made": {"Hf–O": 1}}, "gap_at_Γ_eV": {"r²SCAN+rVV10": 4.22, "PBE0-D3(BJ)": 5.96}}, "products": {"distances_Å": {"M–X": 2.0, "M–Y": 2.16, "Y–H": 2.69, "X–H": 0.98}, "Bader_charges": {"M": 3.19, "X": -1.49, "Y": -0.76, "H": 0.67}, "Y's_neighbours_Å": "Si 2.16", "other_bonds_changed": {"made": {"Hf–O": 1}}, "gap_at_Γ_eV": {"r²SCAN+rVV10": 4.48, "PBE0-D3(BJ)": 6.33}}, "atoms_about_M_at_the_top_Å": "Si(M) 0.00 0.00 0.00; O -0.51 1.13 1.03; O 1.53 0.53 -0.13; O -0.69 0.15 -1.46; O(X) -0.95 -1.33 0.78; H(H) -0.65 -2.12 0.22; Cl(Y) 1.05 -2.17 -0.66; Si -0.11 0.54 -2.91; Si -1.39 -1.81 2.36; O -1.39 -0.38 3.11; O -3.30 0.41 1.29; O -0.41 -3.01 2.80; O -2.89 -2.35 2.29; O -1.43 -4.13 0.20; Si -1.45 -4.49 -1.39; O 2.58 -4.26 -1.62", "rates": {"25 °C": {"log10_prefactor_per_s": 12.2, "log10_rate_once_there_per_s": -3.0, "log10_rate_at_1_bar_per_s": -25.7, "its_range_over_the_methods": [-32.3, -25.7], "free_energy_of_reaction_eV": 1.99}, "400 °C": {"log10_prefactor_per_s": 12.6, "log10_rate_once_there_per_s": 5.9, "log10_rate_at_1_bar_per_s": -8.6, "its_range_over_the_methods": [-11.5, -8.6], "free_energy_of_reaction_eV": 2.56}, "900 °C": {"log10_prefactor_per_s": 12.8, "log10_rate_once_there_per_s": 8.9, "log10_rate_at_1_bar_per_s": -2.7, "its_range_over_the_methods": [-4.4, -2.7], "free_energy_of_reaction_eV": 3.3}}}}, {"cell": 1, "atoms_M_and_X": [105, 58], "chosen_for": "being typical", "outcome": "The path has 2 saddles. With the rest of the film held, the reacting atoms have no unstable vibration at the top, so their softest stands in for it, and any rate is rougher. The products' lowest form is 1.07 eV under the path's own end. M and X are still bonded at the path's end, so any barrier to their parting isn't included.", "over_the_free_gas_and_the_bare_film_eV": {"before the top": {"r²SCAN+rVV10": 0.98, "r²SCAN": 1.34, "rev-vdW-DF2": 1.16, "PBE0-D3(BJ)": 0.96}, "top": {"r²SCAN+rVV10": 2.68, "r²SCAN": 3.05, "rev-vdW-DF2": 2.71, "PBE0-D3(BJ)": 2.66}, "products": {"r²SCAN+rVV10": 0.91, "r²SCAN": 1.28, "rev-vdW-DF2": 0.96, "PBE0-D3(BJ)": 0.96}}, "barrier_eV": {"r²SCAN+rVV10": 1.7, "r²SCAN": 1.71, "rev-vdW-DF2": 1.55, "PBE0-D3(BJ)": 1.7}, "r²SCAN+rVV10": {"zero-point_energies_to_add_eV": {"before the top": 0.08, "top": 0.13, "products": 0.14}, "each_step's_start,_saddle_and_end_over_the_path's_start,_at_the_search's_settings,_eV": [[0.0, 0.74, 0.44], [0.44, 1.75, 1.04]], "bare_film": {"M's_neighbours_Å": "O 1.60, O 1.62, O 1.63, O 1.65", "X's_neighbours_Å": "Si 1.65, Hf 2.02, Hf 2.25", "angles_at_X_from_M_degrees": [125, 137], "distances_Å": {"M–X": 1.65}, "Bader_charges": {"M": 3.24, "X": -1.48}, "gap_at_Γ_eV": {"r²SCAN+rVV10": 4.64, "PBE0-D3(BJ)": 6.57}}, "before the top": {"distances_Å": {"M–X": 1.65, "M–Y": 3.69, "Y–H": 1.31, "X–H": 3.52}, "Bader_charges": {"M": 3.24, "X": -1.48, "Y": -0.37, "H": 0.36}, "Y's_neighbours_Å": "H 1.31", "gap_at_Γ_eV": {"r²SCAN+rVV10": 3.85, "PBE0-D3(BJ)": 5.67}}, "top": {"distances_Å": {"M–X": 1.77, "M–Y": 2.38, "Y–H": 2.43, "X–H": 0.98}, "Bader_charges": {"M": 3.19, "X": -1.43, "Y": -0.74, "H": 0.65}, "gap_at_Γ_eV": {"r²SCAN+rVV10": 3.4, "PBE0-D3(BJ)": 5.15}}, "products": {"distances_Å": {"M–X": 3.01, "M–Y": 2.14, "Y–H": 2.54, "X–H": 0.97}, "Bader_charges": {"M": 3.17, "X": -1.3, "Y": -0.74, "H": 0.65}, "Y's_neighbours_Å": "Si 2.14, Hf 2.71", "other_bonds_changed": {"made": {"Hf–O": 2, "Hf–Cl(Y)": 1}, "parted": {"Hf–O": 2}}, "gap_at_Γ_eV": {"r²SCAN+rVV10": 4.74, "PBE0-D3(BJ)": 6.67}}, "atoms_about_M_at_the_top_Å": "Si(M) 0.00 0.00 0.00; O 1.00 -0.32 -1.23; O -0.55 -0.27 1.53; O 0.72 1.47 0.34; O(X) -1.53 0.41 -0.79; H(H) -2.07 -0.40 -0.65; Cl(Y) -0.56 -2.29 -0.36; Si -1.43 -1.38 2.32; O -1.40 -1.28 -2.93; Hf -2.69 2.22 -0.56; O -0.61 -2.78 2.33; O -2.99 -1.51 1.83; Hf -2.22 0.52 -3.35; O -1.93 2.57 -2.70; O -3.97 1.47 0.64; Si -2.05 -2.77 -2.84; O -3.84 0.93 -2.08; O -3.23 -2.75 -1.74; O -0.97 -3.91 -2.51", "rates": {"25 °C": {"log10_prefactor_per_s": 11.5, "log10_rate_once_there_per_s": -17.3, "log10_rate_at_1_bar_per_s": -42.7, "its_range_over_the_methods": [-48.8, -42.3], "free_energy_of_reaction_eV": 1.49}, "400 °C": {"log10_prefactor_per_s": 12.1, "log10_rate_once_there_per_s": -0.7, "log10_rate_at_1_bar_per_s": -16.2, "its_range_over_the_methods": [-19.0, -16.1], "free_energy_of_reaction_eV": 2.07}, "900 °C": {"log10_prefactor_per_s": 12.3, "log10_rate_once_there_per_s": 4.9, "log10_rate_at_1_bar_per_s": -7.2, "its_range_over_the_methods": [-8.7, -7.1], "free_energy_of_reaction_eV": 2.81}}}}, {"cell": 2, "atoms_M_and_X": [95, 31], "chosen_for": "being typical", "outcome": "By DFT, the molecule splits at another bond first, so only these products are given, as DFT relaxed them from the potential's.", "over_the_free_gas_and_the_bare_film_eV": {"products": {"r²SCAN+rVV10": 1.06, "r²SCAN": 1.4, "rev-vdW-DF2": 1.18, "PBE0-D3(BJ)": 1.02}}, "r²SCAN+rVV10": {"zero-point_energies_to_add_eV": {"products": 0.16}, "bare_film": {"M's_neighbours_Å": "O 1.60, O 1.62, O 1.65, O 1.67", "X's_neighbours_Å": "Si 1.65, Hf 2.05, Hf 2.59", "angles_at_X_from_M_degrees": [95, 127], "distances_Å": {"M–X": 1.65}, "Bader_charges": {"M": 3.23, "X": -1.5}, "gap_at_Γ_eV": {"r²SCAN+rVV10": 4.76, "PBE0-D3(BJ)": 6.71}}, "products": {"distances_Å": {"M–X": 3.04, "M–Y": 2.12, "Y–H": 2.28, "X–H": 0.98}, "Bader_charges": {"M": 3.17, "X": -1.32, "Y": -0.74, "H": 0.63}, "Y's_neighbours_Å": "Si 2.12, Hf 2.65", "other_bonds_changed": {"made": {"Hf–Cl(Y)": 1}, "parted": {"Hf–O": 1}}, "gap_at_Γ_eV": {"r²SCAN+rVV10": 4.7, "PBE0-D3(BJ)": 6.66}}, "atoms_about_M_in_the_products_Å": "Si(M) 0.00 0.00 0.00; O -0.55 0.16 1.47; O -0.73 -1.03 -0.98; O 1.64 -0.12 -0.12; Cl(Y) -0.19 2.05 -0.49; Si 2.46 0.24 1.27; H(H) 1.01 1.36 -2.30; Si -0.08 -2.48 -1.47; O(X) 0.82 0.59 -2.86; Hf -0.49 2.11 2.15; O 1.33 -2.15 -2.15; Hf 2.68 -0.85 -2.74; O 2.10 3.04 -1.59; Hf -0.90 0.98 -3.90; O 3.65 0.84 -2.19; O -2.42 3.53 -1.12; O -1.49 3.94 1.40; Si 3.23 2.34 -2.46; O 0.04 3.05 -4.12; O 2.68 2.31 -4.08; O 2.82 -0.37 -4.74", "rates": {"25 °C": {"free_energy_of_reaction_eV": 1.66}, "400 °C": {"free_energy_of_reaction_eV": 2.27}, "900 °C": {"free_energy_of_reaction_eV": 3.04}}}}, {"cell": 2, "atoms_M_and_X": [99, 33], "chosen_for": "a low top", "outcome": "By DFT, the molecule splits at another bond first, so only these products are given, as DFT relaxed them from the potential's. M and X stay bonded in the products.", "over_the_free_gas_and_the_bare_film_eV": {"products": {"r²SCAN+rVV10": 0.58, "r²SCAN": 0.92, "rev-vdW-DF2": 0.59, "PBE0-D3(BJ)": 0.63}}, "r²SCAN+rVV10": {"zero-point_energies_to_add_eV": {"products": 0.16}, "bare_film": {"M's_neighbours_Å": "O 1.57, O 1.61, O 1.64, O 1.68", "X's_neighbours_Å": "Si 1.57, Hf 1.99", "angles_at_X_from_M_degrees": [163], "distances_Å": {"M–X": 1.57}, "Bader_charges": {"M": 3.24, "X": -1.49}, "gap_at_Γ_eV": {"r²SCAN+rVV10": 4.76, "PBE0-D3(BJ)": 6.71}}, "products": {"distances_Å": {"M–X": 1.72, "M–Y": 2.15, "Y–H": 3.65, "X–H": 0.99}, "Bader_charges": {"M": 3.21, "X": -1.42, "Y": -0.74, "H": 0.65}, "Y's_neighbours_Å": "Si 2.15", "other_bonds_changed": {"parted": {"Hf–O": 1}}, "gap_at_Γ_eV": {"r²SCAN+rVV10": 4.34, "PBE0-D3(BJ)": 6.18}}, "atoms_about_M_in_the_products_Å": "Si(M) 0.00 0.00 0.00; O 0.19 0.29 -1.58; O 0.97 1.03 0.89; O(X) -1.19 -1.23 0.16; O -1.31 1.18 0.47; Cl(Y) 1.55 -1.48 0.19; H(H) -2.03 -0.94 -0.26; Si -2.94 1.45 0.26; O -3.70 0.06 -0.25; Hf -2.01 -2.97 1.13; O 0.01 -3.35 1.79; O 2.85 -1.69 -2.31; O 2.03 -1.80 2.99; O -2.89 -3.10 -0.62; O -3.46 -1.95 1.99", "rates": {"25 °C": {"free_energy_of_reaction_eV": 1.18}, "400 °C": {"free_energy_of_reaction_eV": 1.78}, "900 °C": {"free_energy_of_reaction_eV": 2.56}}}}, {"cell": 3, "atoms_M_and_X": [94, 39], "chosen_for": "a low top", "outcome": "By DFT, the molecule splits at another bond first, so only these products are given, as DFT relaxed them from the potential's. M and X stay bonded in the products.", "over_the_free_gas_and_the_bare_film_eV": {"products": {"r²SCAN+rVV10": -0.01, "r²SCAN": 0.3, "rev-vdW-DF2": 0.15, "PBE0-D3(BJ)": -0.02}}, "r²SCAN+rVV10": {"zero-point_energies_to_add_eV": {"products": 0.14}, "bare_film": {"M's_neighbours_Å": "O 1.61, O 1.62, O 1.63, O 1.65", "X's_neighbours_Å": "Si 1.61, Hf 1.99", "angles_at_X_from_M_degrees": [109], "distances_Å": {"M–X": 1.61}, "Bader_charges": {"M": 3.23, "X": -1.46}, "gap_at_Γ_eV": {"r²SCAN+rVV10": 4.79, "PBE0-D3(BJ)": 6.72}}, "products": {"distances_Å": {"M–X": 1.79, "M–Y": 2.17, "Y–H": 3.13, "X–H": 0.98}, "Bader_charges": {"M": 3.2, "X": -1.42, "Y": -0.73, "H": 0.66}, "Y's_neighbours_Å": "Si 2.17, Hf 2.80", "other_bonds_changed": {"made": {"Hf–Cl(Y)": 1, "Hf–O": 1}, "parted": {"Hf–O": 3}}, "gap_at_Γ_eV": {"r²SCAN+rVV10": 4.93, "PBE0-D3(BJ)": 6.87}}, "atoms_about_M_in_the_products_Å": "Si(M) 0.00 0.00 0.00; O -0.01 0.82 1.42; O -0.50 -1.61 -0.03; O -1.50 0.57 -0.57; O(X) 1.60 -0.74 0.29; Cl(Y) 0.94 0.94 -1.71; H(H) 2.25 -0.28 0.86; Hf 1.23 -2.81 -0.22; O -1.27 -0.23 -3.23; O 2.68 2.33 0.43; O -0.92 3.21 -2.02; O 3.12 0.52 2.34; Hf -1.17 1.71 -3.39; O 2.32 -3.24 1.29; Si 3.61 1.91 1.67", "rates": {"25 °C": {"free_energy_of_reaction_eV": 0.57}, "400 °C": {"free_energy_of_reaction_eV": 1.16}, "900 °C": {"free_energy_of_reaction_eV": 1.91}}}}, {"cell": 3, "atoms_M_and_X": [101, 34], "chosen_for": "low products", "outcome": "By the potential, the molecule splits at another bond first, so only these products are given, as DFT relaxed them from the potential's. M and X stay bonded in the products.", "over_the_free_gas_and_the_bare_film_eV": {"products": {"r²SCAN+rVV10": -0.64, "r²SCAN": -0.3, "rev-vdW-DF2": -0.48, "PBE0-D3(BJ)": -0.69}}, "r²SCAN+rVV10": {"zero-point_energies_to_add_eV": {"products": 0.15}, "bare_film": {"M's_neighbours_Å": "O 1.60, O 1.61, O 1.61, O 1.68", "X's_neighbours_Å": "Si 1.60, Si 1.68", "angles_at_X_from_M_degrees": [130], "distances_Å": {"M–X": 1.6}, "Bader_charges": {"M": 3.25, "X": -1.63}, "gap_at_Γ_eV": {"r²SCAN+rVV10": 4.79, "PBE0-D3(BJ)": 6.72}}, "products": {"distances_Å": {"M–X": 1.84, "M–Y": 2.1, "Y–H": 2.95, "X–H": 1.0}, "Bader_charges": {"M": 3.2, "X": -1.54, "Y": -0.76, "H": 0.67}, "Y's_neighbours_Å": "Si 2.10", "gap_at_Γ_eV": {"r²SCAN+rVV10": 4.92, "PBE0-D3(BJ)": 6.86}}, "atoms_about_M_in_the_products_Å": "Si(M) 0.00 0.00 0.00; O -1.22 -0.75 -0.76; O 0.29 1.59 -0.30; O 1.27 -0.25 -1.24; O(X) -1.08 0.55 1.39; Cl(Y) 1.03 -1.14 1.43; H(H) -0.63 1.24 1.95; Si -2.40 -0.09 2.31; O -2.39 -1.66 2.20; O -0.41 2.39 3.15; O -3.62 0.79 1.72; O -1.96 0.45 3.79; Si 0.61 3.68 3.09; Si -1.43 1.88 4.31", "rates": {"25 °C": {"free_energy_of_reaction_eV": -0.05}, "400 °C": {"free_energy_of_reaction_eV": 0.55}, "900 °C": {"free_energy_of_reaction_eV": 1.32}}}}, {"cell": 3, "atoms_M_and_X": [102, 66], "chosen_for": "a low top", "no_result": "r²SCAN+rVV10 gave no result here. The products fell back."}], "run_times": ["r²SCAN+rVV10 relaxation of the film alone, in VASP, 3 runs (108 atoms): 361 to 947 s each on 16 vCPUs (AMD EPYC).", "a search for the reaction's paths with the learned potential PET-MAD and D3(BJ), 3 runs (110 atoms): 7,479 to 7,925 s each on 8 vCPUs (Intel Xeon).", "r²SCAN+rVV10 search for the saddle and its two sides, in VASP, with the learned potential PET-MAD choosing the steps, 7 runs (110 atoms): 1,929 to 12,740 s each on 16 vCPUs (AMD EPYC).", "r²SCAN+rVV10 relaxation of the products, in VASP, with the learned potential PET-MAD choosing the steps, 8 runs (110 atoms): 199 to 435 s each on 16 vCPUs (AMD EPYC).", "single points in r²SCAN+rVV10, then rev-vdW-DF2, then r²SCAN, then PBE0-D3(BJ), in VASP, 14 runs (2 to 110 atoms): 176 to 3,529 s each on 16 vCPUs (AMD EPYC, Intel Xeon).", "r²SCAN+rVV10 vibrations of the reacting atoms, by finite differences, in VASP, 16 runs (108 to 110 atoms): 620 to 3,416 s each on 16 vCPUs (AMD EPYC, Intel Xeon).", "r²SCAN+rVV10 single points with no spin, opposed spins and as a triplet, in VASP, 8 runs (110 atoms): 1,421 to 4,397 s each on 16 vCPUs (AMD EPYC, Intel Xeon).", "r²SCAN+rVV10 relaxation of the film once the gas is taken out, in VASP, with the learned potential PET-MAD choosing the steps, 6 runs (108 atoms): 465 to 1,208 s each on 16 vCPUs (AMD EPYC, Intel Xeon).", "r²SCAN+rVV10 relaxation and vibrations of the free gas, in VASP (2 atoms): 303 s on 16 vCPUs (Intel Xeon)."]}